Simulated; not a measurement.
{"formula": "Na2AgICl6", "space_group": "P1", "property": "orbital make-up of the electronic states", "method": {"name": "r²SCAN+rVV10, with Löwdin's projections of the states", "program": "our DFT code", "known_error": "In our tests on 61 crystals, our DFT code and VASP agreed within 0.05 eV on a centre and 1 point on a share nine times in ten, but another choice of orbitals often changes a share by 10 to 60% of itself, and typically moves a centre by 0.1 eV, or by 0.3 for an early metal's d and 0.7 for a metal's p."}, "notes": ["Our DFT code projects the states on free atoms' orbitals, made orthogonal by Löwdin's method, and our own script averages over energy, so counts and shares are approximate.", "A shell's centre is the mean energy of the middle 80% of its filled states, over all its element's atoms, and its marks are the means around their 10% and 90% points. Its count includes its share of the bonds, so a formally empty shell has one too.", "Energies are from the valence-band top, and states are counted down to −12 eV, or −17 for I 5p and Cl 3p. A shell may have gaps between its marks, so its centre is a mean and needn't be a level. Weight in a distant band can pull a mark far out, and the centre too.", "The shares of the highest filled and the lowest empty state are means over any states that are degenerate with them. Those within 0.3 eV can differ, since a flatter band nearby can outweigh that state.", "The rest of the states lies in shells that aren't named, such as most elements' outer s, or in no orbital, as between the atoms. Most metals' empty p shells aren't projected on, so their neighbours' counts and shares take in part of that weight.", "These states are calculated without spin–orbit coupling, which would split I 5p.", "The remaining notes are on the crystal's structure and ground state.", "r²SCAN+rVV10 puts Cu's and Ag's filled d levels too high, so such a compound's gap is typically 1 to 2 eV too narrow, and can close."], "caution": "The crystal's structure or ground state is in some doubt; see the notes after the results.", "values": {"filled_shells": {"Ag 4d": {"electrons_per_atom": 9.8, "centre_eV": -2.26, "lower_mark_eV": -3.8, "upper_mark_eV": -0.7}, "I 5p": {"electrons_per_atom": 4.0, "centre_eV": null, "lower_mark_eV": null, "upper_mark_eV": -1.1}, "Cl 3p": {"electrons_per_atom": 5.5, "centre_eV": -2.7, "lower_mark_eV": -4.7, "upper_mark_eV": -1.1}}, "shares_within_0.3_eV_of_the_valence_band_top_percent": {"Cl 3p": 48, "Ag 4d": 39, "I 5p": 6, "the rest": 7}, "shares_within_0.3_eV_of_the_conduction_band_bottom_percent": {"I 5p": 46, "Cl 3p": 45, "Ag 4d": 3, "the rest": 6}, "shares_of_the_highest_filled_state_percent": {"Cl 3p": 50, "Ag 4d": 40, "I 5p": 3, "the rest": 7}, "shares_of_the_lowest_empty_state_percent": {"I 5p": 50, "Cl 3p": 43, "the rest": 7}}, "structure": {"cell": {"a": 6.89, "b": 6.647, "c": 7.404, "alpha": 84.75, "beta": 66.13, "gamma": 62.72}, "sites": [["Na", "1a", 0, 0, 0], ["Na", "1a", 0.0927, 0.4712, 0.4707], ["Ag", "1a", 0.4536, 0.7733, 0.42], ["I", "1a", 0.4459, 0.272, 0.9182], ["Cl", "1a", 0.0646, 0.8063, 0.6605], ["Cl", "1a", 0.2213, 0.0992, 0.2009], ["Cl", "1a", 0.3333, 0.127, 0.6869], ["Cl", "1a", 0.5497, 0.4091, 0.1684], ["Cl", "1a", 0.6641, 0.437, 0.6484], ["Cl", "1a", 0.8607, 0.7277, 0.2423]], "relaxed_in": "r²SCAN+rVV10", "starting_structure": "a calculated one from the Alexandria database"}, "ground_state": {"method": "r²SCAN+rVV10", "program": "our DFT code", "energy_above_hull_meV_per_atom": 70, "magnetic_order": "none"}, "notes_on_the_results": {"notes": ["Part of I 5p lies far down, among the s bands, which pull its lower mark down to −9.1 eV, and can pull its centre too, which comes out at −4.45 eV, so neither is given as a value.", "The remaining notes are on the crystal's structure and ground state.", "The crystal's relaxation moved far from the starting structure."]}, "run_times": {"this_property": ["Our DFT code, r²SCAN+rVV10 single point with density of states (10 atoms, 100 k-points, 900-point k-mesh for the density of states): 2.4 min on 16 vCPUs (Intel Xeon)."]}}